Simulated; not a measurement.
{"formula": "TiNi3", "space_group": "P6_3/mmc", "property": "relaxed structure and ground state", "method": {"name": "revPBE", "program": "dft", "in_general": "The crystal is relaxed with density functional theory in a plane-wave PAW code, using revPBE, a GGA functional, with spin. DFT starts from a learned potential's guess (PET-MAD or PET-OMat) where that lies near the starting structure, and from the starting structure too where the guess goes far. A few collinear magnetic orders are tried wherever a moment survives, and the relaxation keeps the starting symmetry unless such an order lowers it. All this is at 0 K, for perfectly ordered crystals, without zero-point energy, spin–orbit coupling, a Hubbard U or long-range dispersion forces."}, "values": {"volume_Å3_per_atom": 11.99, "density_g_per_cm3": 7.75, "formation_energy_eV_per_atom": -0.474, "band_gap_eV": 0.0, "magnetic_order": "none"}, "structure": {"cell": {"a": 5.14, "c": 8.384}, "sites": [["Ti", "2a", 0, 0, 0], ["Ti", "2c", "1/3", "2/3", 0.25], ["Ni", "6g", 0.5, 0, 0], ["Ni", "6h", 0.8283, 0.6566, 0.25]], "relaxed_in": "revPBE", "starting_structure": "a measured one from the Crystallography Open Database", "before_relaxation": {"space_group": "P6_3/mmc", "cell": {"a": 5.096, "c": 8.304}, "sites": [["Ti", "2a", 0, 0, 0], ["Ti", "2c", "1/3", "2/3", 0.25], ["Ni", "6g", 0.5, 0, 0], ["Ni", "6h", 0.8334, 0.6668, 0.25]]}}, "measured": ["Measured at an unlisted temperature: a = 5.096 Å and c = 8.304 Å (Zeitschrift für Kristallographie 101, 78, 1939; COD 1010452). Cells that old were often given in kX units, and so may be 0.2% too short. The relaxed volume is 2.7% larger. In the measured cell, the relaxed fractional coordinates put every atom within 0.05 Å of its measured place."], "notes_on_the_results": {"notes": ["Relaxed TiNi₃: space group P6_3/mmc, 16 atoms in the primitive cell, 11.99 Å³ per atom, 7.75 g/cm³", "Neighbours: Ti1 has 12 Ni (6 at 2.57 and 6 at 2.59 Å) [cuboctahedron]. Ti2 has 12 Ni at 2.57 Å [anticuboctahedron]. Ni1 has 8 Ni (4 at 2.56 and 4 at 2.57 Å) and 4 Ti at 2.57 Å [cuboctahedron]. Ni2 has 8 Ni (2 at 2.49, 4 at 2.56 and 2 at 2.65 Å) and 4 Ti (2 at 2.57 and 2 at 2.59 Å) [anticuboctahedron]. The shortest Ti–Ti distance is 3.63 Å.", "Formation energy: −0.474 eV per atom, from hcp Ti (space group P6_3/mmc) and ferromagnetic fcc Ni (space group Fm-3m).", "Magnetism: no moments. No lower state came from starting with parallel spins.", "Band gap (revPBE): none, as the valence and conduction bands overlap, by at least 0.58 eV. The density of states at the Fermi level, averaged over about 0.1 eV, is 0.20 per eV per atom."]}, "run_times": {"this_calculation": ["revPBE single point, 5 runs (16 atoms): from 12 s (245 k-points, light settings) to 29 s (600 k-points) on 4 vCPUs (Intel Xeon), summing to 88 s.", "revPBE relaxation (16 atoms, 320 k-points, 6 steps): 8 s on 16 vCPUs (AMD EPYC).", "revPBE single point with band energies, 2 runs (16 atoms, 320 k-points): 8 s (bands at 125 k-points) and 14 s (bands at 317 k-points) on 16 vCPUs (AMD EPYC).", "revPBE single point with band energies, 2 runs (16 atoms, 320 k-points): 14 s (bands at 6 k-points) and 19 s (bands at 25 k-points) on 4 vCPUs (Intel Xeon).", "Together these used 16 vCPU-minutes."]}}